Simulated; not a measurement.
{"formula": "ScZn", "space_group": "Pnma", "property": "magnetic ground state among collinear orders", "method": {"name": "r²SCAN", "program": "dft", "known_error": "On metals with no moment on V to Ni or in an f shell in our tests, it told rightly whether a magnet has a net moment or is an antiferromagnet in 4 of 7, gave moments to 7 of 18 that have no magnetic order, and made weak magnets' moments several times too large. Its competing phases and elements may have used any of our builds. Put on one zero, their energies agreed within 0.13 meV per atom in nine of ten, but about one magnetic run in fifty ended in another state."}, "notes": ["The moments are spins alone, and a site's is that within a sphere whose radius is about 0.4 of its atom's shortest bond.", "A label such as Sc1 counts that element's sites, in the structure's order.", "The polarisation is averaged over about 0.1 eV."], "caution": "Some of these results are doubtful; see the notes after them.", "values": {"magnetic_order": "ferromagnetic", "kind_of_order_is_decided_in_this_method": false, "net_moment_μB_per_formula_unit": 0.12, "magnetisation_T": 0.039, "site_moments_μB": {"Sc1": 0.08, "Sc2": 0.06}, "spin_polarisation_at_fermi_level_percent": 25, "list_of_orders": [{"order": "parallel spins", "energy_meV_per_magnetic_atom": -0.6}, {"order": "no moments", "energy_meV_per_magnetic_atom": 0}]}, "structure": {"cell": {"a": 10.967, "b": 4.659, "c": 5.752}, "sites": [["Sc", "4c", 0.0484, 0.25, 0.1786], ["Sc", "4c", 0.3249, 0.25, 0.9498], ["Zn", "4c", 0.098, 0.25, 0.6887], ["Zn", "4c", 0.3095, 0.25, 0.4414]], "relaxed_in": "r²SCAN", "starting_structure": "a calculated one from the Alexandria database"}, "ground_state": {"method": "r²SCAN", "program": "dft", "energy_above_hull_meV_per_atom": 45}, "notes_on_the_results": {"notes": ["By their coarse meshes of k-points, the list's energies can be several meV off.", "The crystal lies 45 meV per atom above another structure of this formula, a measured one (COD 1527719) in space group Pm-3m.", "The magnetic order is undecided, since the lowest states are too close to rank with confidence. The values are for one of them. DFT often gives a metal weak moments that the real one lacks, so this one's may not be real.", "No state is clearly lower than this one, of those found from eight collinear starts. The list's distances and energies, per Sc, are from rougher runs with fewer k-points, on the structure relaxed from parallel spins. With the full k-points, and relaxed only where that promised a gain, the best other state lies 0.4 meV per Sc higher. One rougher run, whose opposed spins are slight within the atomic spheres, ended 0.2 meV per Sc above parallel spins, and isn't counted among the other states."]}}